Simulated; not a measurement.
{"formula": "Co", "space_group": "Im-3m", "property": "plasma frequency and Fermi velocity", "method": {"name": "r²SCAN", "program": "The DFT code and BoltzTraP2 26.3.1", "known_error": "In our tests on 28 metals, its plasma frequencies missed the measured ones by 13% in the median and were mostly too high, most of all in the magnets Fe and FeSn, at 1.7 and 2.6 times the measured."}, "notes": ["BoltzTraP2 interpolated the bands from 560 irreducible k-points. The sums over the Fermi surface are at 300 K, without spin–orbit coupling. The plasma frequency is Drude's, unscreened. All electrons are taken to have one mean free path λ, which isn't calculated. Correlations that make electrons heavier are left out.", "These are the figures of the magnetic order that is given, and can change much with that order.", "The remaining notes are on the crystal's structure and ground state.", "r²SCAN can give a metal moments that are too large, or that the real one lacks, and can choose the wrong order."], "values": {"plasma_frequency_eV": 8.86, "rms_fermi_velocity_1e5_m_per_s": 5.98, "resistivity_times_mean_free_path_1e-16_ohm_m2": 4.39, "spin_polarisation_of_current_percent": 25}, "measured": ["Measured on Co (P63/mmc): plasma energy 3.97 eV (Drude fit by eye to infrared optical constants).", "Measured on Co (P63/mmc): product of resistivity and mean free path 12.2 10⁻¹⁶ Ω m² (film, by Fuchs' model, Fuchs-Sondheimer fit of resistivity against thickness)."], "structure": {"cell": {"a": 2.799}, "sites": [["Co", "2a", 0, 0, 0]], "relaxed_in": "r²SCAN", "starting_structure": "a calculated one from the Open Quantum Materials Database"}, "ground_state": {"method": "r²SCAN", "program": "dft", "energy_above_hull_meV_per_atom": 0, "magnetic_order": "ferromagnetic"}, "notes_on_the_results": {"notes": ["The mean plasma frequency is 6.99 eV for the majority spin and 5.44 eV for the minority spin, which add in squares. In these sums the two spins have 0.13 and 0.79 states per eV and atom, with root-mean-square velocities of 12.6 and 3.96 × 10⁵ m/s. With one relaxation time, the current's spin polarisation is 25%, in favour of the majority spin.", "The remaining notes are on the crystal's structure and ground state.", "The crystal's relaxation began in space group I4/mmm with 1 atom in the primitive cell, and ended within 0.03 Å of the higher symmetry of space group Im-3m."]}, "run_times": {"this_property": ["r²SCAN single point with band energies, 3 runs (1 atom, 27×27×27 k-mesh, spin-polarised): from 9 s (bands at 320 k-points) to 11 s (bands at 220 k-points) on 4 vCPUs (Intel Xeon), summing to 30 s.", "BoltzTraP2, band interpolation and Boltzmann transport, 2 runs (1 atom, 4 bands): 8 s (220 irreducible k-points) and 12 s (560 irreducible k-points) on 4 vCPUs (AMD EPYC).", "Together these used 3.3 vCPU-minutes."]}}